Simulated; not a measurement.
{"formula": "BaAg2Bi2", "space_group": "P2_1/m", "property": "optical response and colour of a metal", "method": {"name": "r²SCAN+rVV10", "program": "dft", "known_error": "In our tests on 21 metals, its reflectance near 633 nm missed the measured one by 4 percentage points in the median, but by 19 to 28 in copper, TiN and AuAl₂, and in an earlier test by 38 in VN."}, "notes": ["The spectrum is that of independent particles, without local fields or spin–orbit coupling. The free electrons' damping isn't calculated, but taken as 0.1 eV. The transitions between bands are smeared by 0.1 eV, and their lifetimes, which would smooth peaks and dips, are left out.", "A reflectance is a flat surface's at normal incidence, and the colour is that of its mirror reflection in daylight. They and ε are means over polarisations. The film is free-standing and has that mean ε, and the sunlight is AM1.5G. The sphere is far smaller than the wavelength, and a value for a range is a mean over photon energy. The dip is the lowest clear local minimum from 390 to 750 nm, and its place is only rough.", "r²SCAN+rVV10 puts the filled d bands of Ag too high, so any transitions from them begin too low, in a true metal by some tenths of an eV.", "The lowest plasmon is taken as the first energy at which ε₁ rises through zero with an ε₂ under 2, or under 5 if that zero is sharp. The strongest peak of energy loss can lie far higher. Over 8 eV ε₁ often grazes zero, so the plasmon can be many eV wide, and another zero could have counted. Its energy hasn't been tested against measurement."], "structure": {"cell": {"a": 4.934, "b": 4.851, "c": 12.009, "beta": 90.77}, "sites": [["Ba", "2e", 0.2362, 0.25, 0.239], ["Ag", "2e", 0.2496, 0.25, 0.6387], ["Ag", "2e", 0.8059, 0.25, 1.0005], ["Bi", "2e", 0.2943, 0.25, 0.8705], ["Bi", "2e", 0.7476, 0.25, 0.5008]], "relaxed_in": "r²SCAN+rVV10", "starting_structure": "a calculated one from the Open Quantum Materials Database"}, "values": {"unscreened_plasma_energy_of_free_electrons_eV": 3.81, "least_unscreened_plasma_energy_over_polarisations_eV": 1.57, "polarisation_of_plasmon_and_onset": "in the direction in which the crystal conducts best", "lowest_plasmon_eV": 10.64, "interband_onset_eV": null, "reflectance_percent": {"450 nm": 47, "550 nm": 44, "633 nm": 42, "650 nm": 42}, "permittivity_at_633_nm": {"ε1": 6.3, "ε2": 15}, "dip_in_reflectance": {"wavelength_nm": 720, "reflectance_percent": 41}, "interband_ε2": {"0.5 eV": 32, "0.75 eV": 24, "1 eV": 13, "1.25 eV": 8.0, "1.5 eV": 8.7, "2 eV": 15, "3 eV": 15, "5 eV": 6.3}, "colour_CIELAB": {"L*": 72, "a*": 0, "b*": -4, "C*": 4}, "sunlight_absorbed_by_an_opaque_piece_percent": 50, "daylight_through_a_10_nm_film_percent": 29, "width_of_hyperbolic_range_eV": 0.38, "absorption_of_a_small_sphere_in_water_um2_per_um3": {"400 to 700 nm": 14, "700 to 1350 nm": 8.5}, "mean_interband_ε2_from_800_to_2500_nm": 16}, "ground_state": {"method": "r²SCAN+rVV10", "program": "dft", "energy_above_hull_meV_per_atom": 17, "magnetic_order": "none"}, "notes_on_the_results": {"notes": ["The free electrons' plasma energy is 3.81 eV (4.6 along b, 4.5 along a and 1.6 along c). The plasmon is given for light polarised in the direction in which the crystal conducts best. That polarisation's ε₁ first rises through zero at 1.65 eV, but with an ε₂ of 7.2 that is too damped to count as a plasmon. The lowest zero that is sharp, or has little loss, is the plasmon at 10.64 eV.", "Up to 8 eV, the mean ε₂ of the transitions between bands has a local peak of 16 at 2.8 eV. For light polarised in the direction in which the crystal conducts best, the ε₂ of the transitions between bands is already over 1 at 0.3 eV, the lowest energy that is looked at, so no onset is given. A clear window, in which it stays under 1 just above the plasmon, is looked for only where the plasmon lies under 5 eV.", "At 633 nm, by axis, ε is 4.4 + 9.1i along b, 4.4 + 11i at 5° from a and 10 + 25i nearly perpendicular to the ab plane. Depending on the polarisation, the reflectance runs from 35 to 53%, a contrast of 18 points.", "Between 0.5 and 5 eV, a small sphere of it in water absorbs with its most prominent peak at 1.57 eV, where its cross-section for each volume is 13 μm² per μm³ and ε is −1.8 + 7.4i for the polarisation that absorbs most. By 5 eV that cross-section has risen further, to 82. The sphere's plasmon needs ε₁ near −3.5 and a small ε₂.", "From 0.94 eV to 1.32 eV the crystal is hyperbolic: ε₁ is negative for one polarisation and positive for another, and in both larger in size than ε₂. The loss matters least at 1.12 eV, where ε is −17 + 13i along b and 12 + 6.4i along c. Its lower end is set by the positive ε₁, and just beyond it ε is 8.4 + 8.7i along c. Its upper end is set by the negative ε₁, and just beyond it ε is −8.5 + 8.5i along b."]}, "run_times": {"this_property": ["r²SCAN+rVV10 single point with independent-particle optics (10 atoms, 210 k-points, 105-point k-mesh for the optics, 169 bands, k·p interpolation between the k-points): 43 s on 16 vCPUs (AMD EPYC)."]}}